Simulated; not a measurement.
{"formula": "Sc4RuRh2Sn", "space_group": "R-3m", "property": "orbital make-up of the electronic states", "method": {"name": "r²SCAN, with Löwdin's projections of the states", "program": "our DFT code", "known_error": "In our tests on 61 crystals, our DFT code and VASP agreed within 0.05 eV on a centre and 1 point on a share nine times in ten, but another choice of orbitals often changes a share by 10 to 60% of itself, and typically moves a centre by 0.1 eV, or by 0.3 for an early metal's d and 0.7 for a metal's p."}, "notes": ["Our DFT code projects the states on free atoms' orbitals, made orthogonal by Löwdin's method, and our own script averages over energy, so counts and shares are approximate.", "A shell's centre is the mean energy of the middle 80% of its filled states, over all its element's atoms, and its marks are the means around their 10% and 90% points. Its count includes its share of the bonds, so a formally empty shell has one too.", "Energies are from the Fermi level, and states are counted down to −12 eV, or −17 for Sc 3d, Sn 5s and Sn 5p. A shell may have gaps between its marks, so its centre is a mean and needn't be a level. Weight in a distant band can pull a mark far out, and the centre too.", "Densities of states are of both spins, and are converged to about 5%, except beside narrow peaks and in dips. Those at the Fermi level are averaged over about 0.1 eV, so beside a steep edge they take in its tail.", "The rest of the states lies in shells that aren't named, such as most elements' outer s, or in no orbital, as between the atoms. Most metals' empty p shells aren't projected on, so their neighbours' counts and shares take in part of that weight.", "The d shell of Sc is wide enough to take in part of the neighbours' states, so its weight in the filled states and at the Fermi level can be too high.", "These states are calculated without spin–orbit coupling, which would split Sn 5p."], "values": {"filled_shells": {"Sc 3d": {"electrons_per_atom": 1.8, "centre_eV": -2.31, "lower_mark_eV": -4.0, "upper_mark_eV": -0.5}, "Ru 4d": {"electrons_per_atom": 7.6, "centre_eV": -2.2, "lower_mark_eV": -3.5, "upper_mark_eV": -1.2}, "Rh 4d": {"electrons_per_atom": 8.4, "centre_eV": -2.69, "lower_mark_eV": -3.7, "upper_mark_eV": -1.4}, "Sn 5s": {"electrons_per_atom": 1.4, "centre_eV": -8.13, "lower_mark_eV": -8.9, "upper_mark_eV": -3.8}, "Sn 5p": {"electrons_per_atom": 3.2, "centre_eV": -2.99, "lower_mark_eV": -4.7, "upper_mark_eV": -1.0}}, "states_at_the_fermi_level_per_eV_per_atom": 0.37, "mean_states_per_eV_per_atom_in_ranges_from_the_fermi_level": {"−1.5 to 0 eV": 0.5, "−0.3 to 0 eV": 0.42, "0 to 0.3 eV": 0.42, "0 to 1.5 eV": 0.69}, "shares_at_the_fermi_level_percent": {"Sc 3d": 32, "Rh 4d": 27, "Ru 4d": 12, "Sn 5p": 7, "Sn 5s": 2, "the rest": 20}, "states_at_the_fermi_level_per_eV_per_atom_of_its_element": {"Sc 3d": 0.24, "Ru 4d": 0.36, "Rh 4d": 0.41, "Sn 5s": 0.051, "Sn 5p": 0.21}}, "structure": {"cell": {"a": 4.63, "c": 23.173}, "sites": [["Sc", "6c", 0, 0, 0.1155], ["Sc", "6c", 0, 0, 0.3693], ["Ru", "3a", 0, 0, 0], ["Rh", "6c", 0, 0, 0.2518], ["Sn", "3b", 0, 0, 0.5]], "relaxed_in": "r²SCAN", "starting_structure": "a calculated one from the Alexandria database"}, "ground_state": {"method": "r²SCAN", "program": "our DFT code", "energy_above_hull_meV_per_atom": 78, "magnetic_order": "none"}, "notes_on_the_results": {"notes": ["Within 1.5 eV of the Fermi level the density of states, per eV and atom and averaged over about 0.1 eV, is highest (1.26) at the lower end of that range. Within 1.5 eV of the Fermi level it is lowest (0.28) at −1.10 eV."]}, "run_times": {"this_property": ["Our DFT code, r²SCAN single point with density of states (8 atoms, 9×9×9 k-mesh, 17×17×17 k-mesh for the density of states): 26 s on 16 vCPUs (AMD EPYC)."]}}